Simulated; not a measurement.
{"formula": "Au3GeBi", "space_group": "Imma", "property": "plasma frequency and Fermi velocity", "method": {"name": "r²SCAN", "program": "The DFT code and BoltzTraP2 26.3.1", "known_error": "In our tests on 28 metals, its plasma frequencies missed the measured ones by 13% in the median and were mostly too high, most of all in the magnets Fe and FeSn, at 1.7 and 2.6 times the measured."}, "notes": ["BoltzTraP2 interpolated the bands from 3049 irreducible k-points. The sums over the Fermi surface are at 300 K, without spin–orbit coupling. The plasma frequency is Drude's, unscreened. All electrons are taken to have one mean free path λ, which isn't calculated. Correlations that make electrons heavier are left out."], "structure": {"cell": {"a": 4.282, "b": 4.386, "c": 23.242}, "sites": [["Au", "4e", 0, 0.25, 0.0403], ["Au", "4e", 0, 0.25, 0.2925], ["Au", "4e", 0, 0.25, 0.7961], ["Ge", "4e", 0, 0.25, 0.1477], ["Bi", "4e", 0, 0.25, 0.5559]], "relaxed_in": "r²SCAN", "starting_structure": "a calculated one from the Alexandria database"}, "values": {"plasma_frequency_eV": 5.44, "rms_fermi_velocity_1e5_m_per_s": 8.86, "resistivity_times_mean_free_path_1e-16_ohm_m2": 15.5, "lowest_plasma_frequency_eV": 3.41, "highest_plasma_frequency_eV": 6.27, "resistivity_times_mean_free_path_along_best_axis_1e-16_ohm_m2": 11.9, "resistivity_times_mean_free_path_along_worst_axis_1e-16_ohm_m2": 34.6}, "ground_state": {"method": "r²SCAN", "program": "dft", "energy_above_hull_meV_per_atom": 77, "magnetic_order": "none"}, "notes_on_the_results": {"notes": ["The plasma frequency is 6.27 eV along b, 6.16 along a and 3.41 along c, with a root mean square of 5.44. On their own k-mesh, these sums have 0.32 states per eV and atom at the Fermi level.", "The resistivity times λ is 11.9 × 10⁻¹⁶ Ω m² along b, 12.3 along a and 34.6 along c, with a harmonic mean of 15.5."]}, "run_times": {"this_property": ["r²SCAN single point with band energies, 12 runs (10 atoms, 200 k-points): from 12 s (bands at 433 k-points) to 57 s (bands at 1,017 k-points) on 16 vCPUs, summing to 4.8 min.", "BoltzTraP2, band interpolation and Boltzmann transport, 5 runs (10 atoms, 7 bands): from 9 s (176 irreducible k-points) to 58 s (3,049 irreducible k-points) on 4 vCPUs (AMD EPYC), summing to 1.9 min.", "Together these used 84 vCPU-minutes."]}}